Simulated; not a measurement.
{"material": "amorphous SiO₂/largely crystalline HfO₂ with an oxide layer of Mo, at 3.6×10¹⁴ cations/cm²", "family": "thinner and thicker dipole layers between amorphous silica and largely crystalline hafnia", "design": {"dopant": "Mo", "codopant": null, "share": 50, "cations": 4}, "added_cations_1e14_per_cm2": {"Mo": 3.63}, "method": "Learned potentials made this structure. NEP89 quenched the two films, and PET-MAD relaxed them, and then, with every mass set to 25 u, melted the middle of the stack at 5000 K, held it at 3200 K for 4.5 ps, cooled it to 1400 K in 9 ps and then to 100 K, and relaxed it. r²SCAN at 500 eV (PAW, Γ point, dipole correction) then relaxed it for up to 12 steps, towards 0.12 eV/Å. Atoms tagged 0 stayed where the potentials put them, and those tagged 2 moved as one body. The undoped stacks' and crystalline oxides' values were calculated beforehand in the DFT code, with the same PAW files. A threshold shift is the vacuum step of a blank, which is the same stack with a layer of HfO₂, less this stack's. The blank's layer has as many cations as this one. What HSE06 adds to the blank is taken from a blank with eight. No cell was tested for whether bonds still join the silica to the hafnia.", "check_against_measurements": "At this dose the method failed its check. With La, Al and Y, mean shifts from the blank were 0.165 V off, where predicting no shift gives 0.166, though the three came out in the measured order. From the stack with no layer, which wasn't the check's zero, they were 0.05 V off. The measured values were interpolated or scaled from other doses, and the other elements and quantities are unchecked at this one. No measured shift was compared for Mo.", "limits": "There is no silicon channel, gate metal or fixed charge, and the layer was put at the interface by hand. The potentials have no explicit long-range electrostatics. PET-MAD's energies favour large dipoles more than r²SCAN's do, so it probably exaggerates differences between layers. The slab's free faces can set its gap. The melt's height is fixed by an assumed volume for each oxide, which the added thickness mostly repeats.", "note": "This is one small glass. Its step scatters from glass to glass by 0.6 to 1.2 V, depending on the layer, so only the mean of many is a prediction. A state's shares are as the DFT code divides it among the atoms, and another division would give other shares.", "zero_of_the_shifts": "The blank only adds HfO₂ to HfO₂, which should shift nothing, yet its vacuum step lies 0.21 ± 0.05 V from that of the stack with no layer, for an unknown cause. So the zero of these shifts is unsure by about that much, and those from the blank were mostly more negative than the measured ones. This layer's mean shift is negative from the blank and positive from the stack with no layer, so the calculation doesn't show which way it moves a threshold.", "r2SCAN": {"vacuum_step_hafnia_less_silica_eV": -1.414, "slab_gap_eV": 1.973, "highest_filled_state_shares": {"Si": 0.0, "O": 0.95, "Hf": 0.05, "Mo": 0.0}, "lowest_empty_state_shares": {"Si": 0.0, "O": 0.35, "Hf": 0.03, "Mo": 0.62}, "threshold_shift_V": 0.076, "largest_force_left_eV_per_angstrom": 0.062, "dopants": {"Mo": {"effective_coordination_number": 4.09, "oxygen_bond_angstrom": 1.796, "share_of_its_oxygens_on_Si": 0.12, "share_of_its_oxygens_on_Hf": 0.5}}, "Si_O_Si_bridges": 47, "oxygens_on_one_Si": 2, "O_O_bonds": 0}, "structure_from_the_learned_potentials": {"cell_angstrom": [10.5, 10.5, 29.0], "elements": "Si O O O O Si Si O O O Si O Si O O Si Si O Si Si O O O O O O O Si O O Si O O O O O O O Si O Si Si O O Si O Si O O O O Si O O O O Si O O O Si O O Si O O Si O O Si Si Si O O O O Hf O O Hf Hf O O O O O Hf O O O O O Hf O O O Hf O O O O O O Hf O O Hf Hf Hf O O O O O Hf O O Hf Hf Hf O O Hf O O Hf O O O O Hf Hf O O Hf O Hf O Hf Hf O Hf Hf O O Mo O O O O O O O Mo O O Mo O O Mo", "tags": "1111101001001000110101010100110100111100100110101001001000011110010110111121112112111211121211222122111121221212211111122222212121221122221222221111111111111111", "positions_angstrom": [[7.847, 2.787, 12.586], [6.688, 7.853, 12.22], [1.698, 8.219, 11.302], [8.555, 9.523, 12.722], [8.246, 4.301, 13.011], [1.683, 9.349, 5.992], [9.209, 6.766, 9.689], [3.358, 4.165, 8.588], [4.925, 0.256, 5.75], [8.709, 8.021, 10.579], [9.61, 0.079, 6.176], [5.833, 0.377, 8.216], [3.103, 1.691, 11.385], [0.012, 7.313, 8.868], [5.95, 8.423, 5.42], [5.747, 9.278, 8.486], [8.745, 2.152, 10.006], [1.849, 2.685, 11.571], [7.364, 8.308, 6.264], [5.383, 1.137, 13.171], [2.105, 6.207, 7.835], [0.255, 4.524, 12.434], [8.967, 1.576, 5.998], [9.029, 1.684, 12.887], [4.511, 8.769, 7.541], [5.599, 8.951, 10.037], [7.072, 8.589, 7.848], [4.584, 9.181, 5.947], [8.947, 0.616, 10.542], [2.833, 0.11, 11.619], [1.116, 0.447, 8.297], [4.188, 1.972, 12.51], [8.209, 4.13, 6.688], [3.106, 8.949, 5.269], [9.056, 6.826, 12.962], [4.806, 4.54, 12.51], [7.62, 2.814, 10.97], [5.769, 10.352, 12.265], [8.014, 2.541, 6.92], [8.266, 6.064, 8.589], [8.291, 8.035, 12.16], [0.682, 6.831, 7.464], [0.907, 7.991, 6.385], [0.372, 10.359, 12.228], [5.566, 8.872, 11.65], [1.533, 2.036, 8.282], [9.331, 0.298, 12.099], [8.243, 2.182, 8.492], [1.46, 4.892, 10.093], [2.145, 10.183, 7.304], [6.48, 2.259, 6.513], [1.495, 9.821, 11.223], [10.131, 0.107, 7.734], [10.202, 5.732, 6.808], [6.519, 2.255, 13.286], [7.892, 6.78, 6.095], [8.597, 5.654, 7.039], [3.987, 2.076, 7.322], [8.492, 9.428, 5.857], [9.277, 5.554, 10.76], [0.776, 3.786, 11.062], [3.451, 6.518, 10.151], [10.136, 2.964, 10.247], [5.31, 1.259, 6.954], [0.48, 10.253, 5.298], [3.633, 1.9, 9.878], [3.064, 2.584, 8.52], [1.159, 10.276, 9.732], [4.182, 8.192, 12.088], [2.675, 5.5, 9.155], [2.994, 7.277, 11.528], [9.334, 5.326, 12.37], [5.002, 9.714, 17.122], [7.348, 5.627, 20.103], [1.948, 9.405, 21.917], [0.059, 2.384, 15.344], [5.391, 9.656, 19.137], [3.058, 2.652, 19.502], [8.947, 9.405, 21.916], [1.898, 0.974, 19.476], [2.178, 7.654, 19.714], [3.698, 9.079, 23.73], [0.611, 0.963, 17.871], [2.982, 4.118, 17.22], [9.426, 10.296, 16.218], [1.944, 1.432, 21.716], [8.942, 1.036, 19.589], [0.275, 5.154, 20.126], [3.567, 5.481, 20.108], [5.447, 4.153, 21.916], [6.687, 8.023, 19.329], [8.948, 4.157, 21.919], [5.437, 6.318, 19.52], [0.832, 5.412, 15.474], [3.697, 1.386, 23.67], [0.196, 6.638, 23.68], [3.699, 0.018, 22.199], [6.952, 0.3, 20.11], [7.198, 6.637, 23.675], [1.948, 4.156, 21.914], [0.175, 0.062, 20.206], [7.765, 1.757, 15.417], [3.87, 0.191, 20.099], [5.697, 2.353, 19.806], [0.2, 3.827, 23.729], [7.6, 2.851, 19.915], [5.447, 7.932, 23.306], [0.196, 0.02, 22.2], [0.13, 9.484, 17.89], [7.196, 3.827, 23.731], [10.434, 2.582, 19.846], [0.196, 9.08, 23.729], [8.945, 1.433, 21.719], [0.402, 4.132, 17.742], [1.491, 3.678, 15.947], [0.346, 8.122, 16.501], [5.547, 1.236, 18.218], [0.291, 6.326, 17.147], [9.283, 4.056, 19.227], [8.947, 7.933, 23.306], [8.948, 6.684, 21.722], [3.699, 6.636, 23.678], [5.447, 2.681, 23.305], [5.445, 1.432, 21.719], [0.197, 1.386, 23.672], [2.104, 4.34, 19.083], [7.196, 9.078, 23.73], [0.113, 7.838, 19.355], [5.445, 6.68, 21.722], [4.529, 5.398, 15.144], [8.947, 2.681, 23.305], [1.946, 7.934, 23.31], [5.076, 2.749, 16.284], [5.073, 6.277, 17.54], [0.198, 5.272, 22.207], [5.448, 9.403, 21.914], [3.698, 5.27, 22.204], [7.198, 1.386, 23.676], [8.626, 7.413, 19.611], [7.198, 5.269, 22.204], [1.946, 6.684, 21.725], [1.948, 2.682, 23.302], [7.199, 0.02, 22.202], [3.697, 3.828, 23.73], [1.992, 6.365, 18.239], [4.678, 0.916, 16.452], [5.458, 4.11, 18.73], [2.645, 6.248, 12.75], [6.921, 4.643, 16.402], [3.009, 1.091, 16.678], [9.007, 6.057, 18.157], [8.74, 2.259, 17.869], [8.802, 9.544, 18.773], [9.228, 1.531, 16.227], [4.972, 0.576, 14.644], [2.039, 9.443, 18.774], [5.312, 4.585, 16.873], [4.18, 8.027, 19.605], [2.686, 3.591, 14.212], [3.661, 4.969, 13.657]]}, "structure_after_r2SCAN": {"cell_angstrom": [10.5, 10.5, 29.0], "elements": "Si O O O O Si Si O O O Si O Si O O Si Si O Si Si O O O O O O O Si O O Si O O O O O O O Si O Si Si O O Si O Si O O O O Si O O O O Si O O O Si O O Si O O Si O O Si Si Si O O O O Hf O O Hf Hf O O O O O Hf O O O O O Hf O O O Hf O O O O O O Hf O O Hf Hf Hf O O O O O Hf O O Hf Hf Hf O O Hf O O Hf O O O O Hf Hf O O Hf O Hf O Hf Hf O Hf Hf O O Mo O O O O O O O Mo O O Mo O O Mo", "tags": "1111101001001000110101010100110100111100100110101001001000011110010110111121112112111211121211222122111121221212211111122222212121221122221222221111111111111111", "positions_angstrom": [[7.898, 2.821, 12.597], [6.702, 7.914, 12.226], [1.738, 8.239, 11.289], [8.571, 9.574, 12.712], [8.269, 4.341, 13.02], [1.683, 9.349, 5.992], [9.2, 6.786, 9.686], [3.358, 4.165, 8.588], [4.925, 0.256, 5.75], [8.711, 8.05, 10.569], [9.61, 0.079, 6.176], [5.833, 0.377, 8.216], [3.116, 1.736, 11.408], [0.012, 7.313, 8.868], [5.95, 8.423, 5.42], [5.747, 9.278, 8.486], [8.764, 2.185, 10.006], [1.85, 2.713, 11.606], [7.364, 8.308, 6.264], [5.373, 1.23, 13.244], [2.105, 6.207, 7.835], [0.265, 4.58, 12.435], [8.967, 1.576, 5.998], [9.1, 1.732, 12.896], [4.511, 8.769, 7.541], [5.616, 9.035, 10.064], [7.072, 8.589, 7.848], [4.584, 9.181, 5.947], [8.98, 0.654, 10.548], [2.857, 0.151, 11.638], [1.116, 0.447, 8.297], [4.202, 2.063, 12.524], [8.209, 4.13, 6.688], [3.106, 8.949, 5.269], [9.071, 6.877, 12.957], [5.021, 4.663, 12.86], [7.654, 2.848, 10.981], [5.689, 10.37, 12.416], [8.014, 2.541, 6.92], [8.266, 6.064, 8.589], [8.303, 8.085, 12.153], [0.682, 6.831, 7.464], [0.907, 7.991, 6.385], [0.402, 10.366, 12.23], [5.565, 8.933, 11.684], [1.533, 2.036, 8.282], [9.373, 0.34, 12.103], [8.243, 2.182, 8.492], [1.466, 4.911, 10.101], [2.145, 10.183, 7.304], [6.48, 2.259, 6.513], [1.532, 9.843, 11.228], [10.131, 0.107, 7.734], [10.202, 5.732, 6.808], [6.589, 2.252, 13.284], [7.892, 6.78, 6.095], [8.597, 5.654, 7.039], [3.987, 2.076, 7.322], [8.492, 9.428, 5.857], [9.268, 5.583, 10.763], [0.784, 3.814, 11.081], [3.47, 6.517, 10.14], [10.153, 3.002, 10.24], [5.31, 1.259, 6.954], [0.48, 10.253, 5.298], [3.63, 1.928, 9.892], [3.064, 2.584, 8.52], [1.184, 10.291, 9.736], [4.201, 8.196, 12.083], [2.675, 5.5, 9.155], [3.021, 7.28, 11.518], [9.34, 5.372, 12.371], [5.052, 10.274, 17.335], [7.531, 6.2, 20.27], [2.107, 9.994, 22.11], [0.183, 2.909, 15.517], [5.541, 10.22, 19.31], [3.183, 3.216, 19.7], [9.105, 9.994, 22.109], [2.072, 1.514, 19.672], [2.324, 8.211, 19.906], [3.857, 9.668, 23.923], [0.794, 1.524, 18.058], [3.196, 4.646, 17.458], [9.549, 10.825, 16.412], [2.102, 2.022, 21.909], [9.1, 1.621, 19.77], [0.429, 5.729, 20.323], [3.719, 6.066, 20.294], [5.606, 4.743, 22.109], [6.848, 8.59, 19.492], [9.107, 4.746, 22.112], [5.605, 6.897, 19.703], [1.172, 5.799, 15.63], [3.856, 1.975, 23.863], [0.355, 7.228, 23.873], [3.858, 0.607, 22.392], [7.103, 0.888, 20.29], [7.356, 7.226, 23.868], [2.107, 4.746, 22.107], [0.335, 0.652, 20.395], [7.92, 2.314, 15.477], [4.039, 0.771, 20.293], [5.865, 2.888, 19.963], [0.359, 4.416, 23.922], [7.765, 3.428, 20.072], [5.606, 8.522, 23.499], [0.355, 0.609, 22.393], [0.295, 10.042, 18.081], [7.355, 4.416, 23.924], [10.545, 3.171, 20.024], [0.355, 9.67, 23.922], [9.104, 2.022, 21.912], [0.596, 4.668, 17.935], [1.706, 4.042, 16.221], [0.541, 8.649, 16.719], [5.682, 1.772, 18.383], [0.509, 6.808, 17.209], [9.421, 4.647, 19.414], [9.105, 8.522, 23.499], [9.107, 7.274, 21.915], [3.857, 7.226, 23.871], [5.605, 3.271, 23.498], [5.604, 2.021, 21.912], [0.356, 1.976, 23.865], [2.247, 4.915, 19.316], [7.354, 9.668, 23.923], [0.283, 8.474, 19.665], [5.604, 7.269, 21.915], [4.523, 5.858, 15.312], [9.106, 3.271, 23.498], [2.105, 8.523, 23.502], [5.263, 3.226, 16.453], [5.192, 6.833, 17.725], [0.356, 5.861, 22.4], [5.607, 9.993, 22.107], [3.857, 5.86, 22.397], [7.357, 1.975, 23.869], [8.815, 7.996, 19.786], [7.356, 5.858, 22.397], [2.105, 7.274, 21.918], [2.106, 3.271, 23.495], [7.357, 0.609, 22.395], [3.856, 4.417, 23.922], [2.106, 6.916, 18.426], [4.775, 1.458, 16.583], [5.611, 4.65, 18.904], [2.702, 6.237, 12.731], [6.94, 5.21, 16.484], [3.106, 1.732, 16.799], [9.25, 6.636, 18.326], [8.877, 2.781, 18.005], [8.965, 10.1, 18.961], [9.333, 2.059, 16.362], [4.985, 0.923, 14.8], [2.21, 9.998, 18.958], [5.364, 5.144, 17.065], [4.34, 8.592, 19.797], [2.88, 3.784, 14.48], [3.773, 5.183, 13.847]]}, "run_times": ["melt and quench of 2 cells with the learned potential PET-MAD, 64 runs (160 atoms): 2,015 to 5,347 s each on 4 vCPUs (AMD EPYC, Intel Xeon).", "r²SCAN relaxation, 128 runs (160 atoms): 120 to 696 s each on 16 vCPUs (AMD EPYC, Intel Xeon).", "HSE06 single point, 4 runs (160 atoms): 704 to 788 s each on 16 vCPUs (AMD EPYC, Intel Xeon)."]}